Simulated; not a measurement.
{"what": "Modifying a surface, as before an etch: added HCl, on a rearranged form of bare anatase TiO₂(001)", "coverage": "1 HCl molecule in the cell, which is 0.8 per nm², or 1/9 for each (1×1) cell of the unreconstructed face", "series": "The coverage changes, through 1, 2, 4, 7, 9 and 14 in the cell.", "method": "Plane-wave PAW DFT in our DFT code, with a smooth cutoff centred on 570 eV, a Γ-centred 2×2 mesh, a dipole correction, and Gaussian smearing of 0.02 eV, extrapolated to zero. Slabs and gases were relaxed in r²SCAN+rVV10. RPBE, rev-vdW-DF2 and HSE06 are single points on the r²SCAN+rVV10 structures and lattice, and of those only rev-vdW-DF2 has dispersion. The cell keeps the untreated lattice, so a modified layer can be strained. Energies have no zero-point, thermal or spin–orbit terms, and none is a barrier. Each slab's energy had a search for lower electronic states, spin-polarised ones included (a lighter one in HSE06). Each gas is the lowest of a few shapes, in each functional's own lowest spin, which needn't be the measured ground state.", "starting_surface": "Ti₃₆O₇₂, over 128.3 Å². The slab was cut from the bulk crystal, with 4 trilayers, of which the lowest 2 are held. Its back is bare and relaxed. This slab is the plain cut, which leaves out any reconstruction of the real clean face. An adsorbate can open its strained Ti–O–Ti bridges. All that, and any count in its name, describes the surface as it was first made. A further search with nothing added, on learned potentials and then in DFT, found a rearranged form, which is the start here. Its energy against the first, in eV a cell, is -0.79 in r²SCAN+rVV10, -2.06 in RPBE and -0.95 in rev-vdW-DF2. Back bonds broken: 8 Ti–O. New ones: 3 Ti–O. Atoms other than H, N, O, S and halogens that lie over 1.2 Å from the first places that they best match: 2 Ti (up to 2.6 Å). Its top, from which heights count, lies 1.7 Å above the first form's. A real surface needn't have this form.", "search": "Basin hopping with short anneals, on the learned potentials PET-MAD-XS and PET-MAD-S (1.6), which have no spin, tried 3,963 structures, with the added atoms on the surface, in its bonds and beneath it. The lowest from a search that began on the surface as it was first made was a start and a candidate too. The lowest structures with other added elements were also tried here, first on a learned potential. The surface's own atoms could move, but none was added or lost. A structure didn't count if a molecule had come off (but for a hydride that hydrogen bonds hold), if two like added atoms had bonded, if one lay among the held atoms, or if it stood over 6 Å above the starting top. DFT calculated 6 of them and relaxed 3, with PET-MAD-S choosing the optimiser's steps. The lowest in this cell needn't be the real surface's form, nor one that it can reach.", "known_errors": "This surface's values haven't been checked against measurements. On elemental metals, r²SCAN+rVV10 overbound 14 measured adatoms by a mean 12% of their bonds (0.41 eV), and RPBE erred by 5%. Against nine measured enthalpies of reactions among main-group gases, the bare electronic energies were off by a mean 2% (0.16 eV) in r²SCAN+rVV10, 8% in RPBE, 5% in rev-vdW-DF2 and 2% in HSE06. Against four of tungsten's fluorides, which also lack spin–orbit coupling, r²SCAN+rVV10 overbound by a mean 7% (0.9 eV). Removal energies haven't been checked against measurements, and aren't etch rates. They can jump by several eV between coverages, with how well the hole heals. Of about 1,600 whose remaining atoms another calculation also reached, a fifth were over 10% lower with the rest in its lowest known form. RPBE's removal energies can be far below the others'. In one test each on Si, TiN and HfO₂, relaxing the slabs in RPBE at its own volume raised them by 1, 5 and 19% (up to 0.65 eV), which closed under a fifth of that difference. A second search, twice as hard and from another seed, ended over 0.05 eV a cell above or below the first in 3 of 78 plain overlayers, and in 33 of 76 rebuilt layers. Those 33 differed by a median 3% of the mean reaction energy (0.04 eV), and four by over 10%. On the same structures and one k-point, VASP differed from our DFT code by a mean 0.7% in both 173 reaction energies (0.01 eV) and 100 removal energies (0.03 eV). Lower structures can still have been missed. A rebuilt layer's shift of levels depends on the structure that its search ended in, which all the methods share. In 76 such layers a second search moved it by a mean 22% (0.24 eV) in r²SCAN+rVV10, and by up to 2 eV, with a change of sign. It moved 78 plain overlayers' shifts by a mean 4%, and seven of those by 0.05 to 0.5 eV.", "lowest_structure_in_r²SCAN+rVV10": "Back bonds broken in the cell: 1. Added atoms that lie beneath a neighbour, other than H on N, O or a halogen: 0. Still whole: 0 of the 1 HCl.", "reaction_energies_eV (negative is downhill)": [{"reaction": "HCl(g) → HCl(surface, split or whole)", "mean_from_the_starting_surface": {"r²SCAN+rVV10": -2.72, "RPBE": -2.05, "rev-vdW-DF2": -2.42, "HSE06": -2.71}, "methods_on_its_sign": "they agree"}], "the_modified_layer": {"about": "All in r²SCAN+rVV10, as means over each group. For the surface's own atoms, two numbers are the values before and after the modification. Bonds are judged by distance. A back bond joins two of the starting surface's atoms, other than H and terminal groups, and counts as broken once it's 25% longer or another atom has gone into it. ICOHP (more negative for a stronger covalent bond, and not a bond energy) and the bond order ICOBI come from our DFT code's own, still provisional projection, and compare only between bonds of the same elements. Bader's charges are left out where their basins are in doubt. Löwdin's depend on the projection, and show only trends.", "added_atoms": [{"atoms": "1 Cl, bonded to 1 Ti", "height_over_those_Å": 2.09, "Bader_charge_e": -0.61, "Löwdin_charge_e": -0.35, "Cl–Ti": {"length_Å": 2.264, "ICOHP_eV": -4.18, "ICOBI": 0.8}}, {"atoms": "1 H, bonded to 1 O", "height_over_those_Å": 0.37, "Bader_charge_e": 0.63, "Löwdin_charge_e": 0.39, "H–O": {"length_Å": 0.976, "ICOHP_eV": -9.32, "ICOBI": 0.71}}], "lowest_and_highest_added_atom_over_the_starting_top_Å": [-0.22, 0.28], "mean_distance_to_the_nearest_like_added_atom_Å": {"Cl": 11.33, "H": 11.33}, "the_surface's_atoms": [{"atoms": "1 O, bonded to 1 H of the added atoms", "rise_Å": 0.9, "Bader_charge_e": [-1.11, -1.14], "change_of_Löwdin_charge_e": 0.08, "back_bonds_an_atom": {"before": 2.0, "kept": 1.0, "broken": 1.0}, "kept_back_bonds": {"to": "Ti", "length_Å": [1.745, 1.752], "ICOHP_eV": [-7.92, -7.21], "ICOBI": [1.517, 1.238]}}, {"atoms": "1 Ti, bonded to 1 Cl of the added atoms", "rise_Å": 0.05, "Bader_charge_e": [2.25, 2.23], "change_of_Löwdin_charge_e": -0.09, "back_bonds_an_atom": {"before": 4.0, "kept": 3.0, "broken": 1.0}, "kept_back_bonds": {"to": "O", "length_Å": [1.777, 1.786], "ICOHP_eV": [-6.7, -6.47], "ICOBI": [1.151, 1.047]}}], "broken_back_bonds_in_the_cell": 1}, "levels_eV": {"about": "The edges are the highest filled and lowest empty levels on the mesh, from the vacuum over the top face. The whole slab's are often states of its untreated back, so the upper half's take only levels with a third or more of their weight above about the starting slab's middle, and can jump by 1 eV or more as a level crosses that share. They are a thin slab's, which may be surface states, and aren't the bulk's ionisation energy or electron affinity.", "edges": {"r²SCAN+rVV10": {"before": {"whole_slab": [-7.1, -4.71], "upper_half": [-7.31, -4.43]}, "after": {"whole_slab": [-7.6, -5.21], "upper_half": [-8.09, -4.88]}}, "HSE06": {"before": {"whole_slab": [-7.83, -4.29], "upper_half": [-8.03, -4.0]}, "after": {"whole_slab": [-8.35, -4.83], "upper_half": [-8.85, -4.83]}}}, "rise_of_the_vacuum_level_over_the_held_atoms'_potential": {"r²SCAN+rVV10": 0.5, "RPBE": 0.49, "rev-vdW-DF2": 0.45, "HSE06": 0.53}}, "other_structures": {"others_that_r²SCAN+rVV10_relaxed_to_within_0.01_to_0.2_eV_a_cell": 1, "some_with_other_sites_or_bonds (which needn't be the next lowest)": [{"r²SCAN+rVV10_energy_above_this_one_eV_a_cell": 0.78, "added_atoms": "1 Cl bonded to 1 Ti; 1 H bonded to 1 O. Broken bonds of the surface's own: 0."}]}, "structure": {"about": "Relaxed in r²SCAN+rVV10, in Cartesian Å, and without its 80 deepest atoms.", "cell": [[11.325, 0.0, 0.0], [0.0, 11.325, 0.0], [0.0, 0.0, 28.0]], "added": ["Cl 3.77 5.99 12.13", "H 3.77 7.94 11.63"], "others": ["O 9.43 5.62 11.84", "O 3.77 8.84 11.26", "Ti 9.43 4.22 10.67", "Ti 9.43 7.02 10.66", "O 7.95 3.17 10.63", "O 10.92 3.17 10.63", "O 7.95 8.07 10.61", "O 10.91 8.07 10.61", "O 3.77 3.38 10.42", "O 0.05 11.30 10.29", "O 7.49 11.30 10.29", "O 3.77 0.13 10.29", "Ti 3.77 5.13 10.04", "Ti 3.77 9.74 9.75", "Ti 0.00 9.59 9.63", "Ti 7.54 9.59 9.63", "Ti 11.31 1.66 9.62", "Ti 7.55 1.66 9.62", "Ti 3.77 1.79 9.55", "O 9.43 5.61 9.38", "O 1.88 9.43 9.27", "O 5.66 9.43 9.27", "O 1.85 1.85 9.23", "O 5.69 1.85 9.23", "O 9.43 9.71 9.16", "O 9.43 1.57 9.15", "O 5.15 5.56 8.99", "O 2.39 5.55 8.98"]}, "run_times": ["r²SCAN+rVV10 relaxation of the starting surface in our DFT code, with other functionals' single points, 2 runs (108 atoms): 575 to 1,186 s each on 16 vCPUs (AMD EPYC, AMD EPYC 9755).", "r²SCAN+rVV10 relaxations of a gas in our DFT code, with other functionals' single points (2 atoms): 291 s on 8 vCPUs (AMD EPYC).", "relaxations with the treatment undone, on the learned potential PET-MAD-S (1.6): 31 s on 16 vCPUs (AMD EPYC 9755).", "HSE06 single points in our DFT code, from r²SCAN+rVV10's states, 2 runs (108 to 110 atoms): 47 to 61 s each on one H100.", "basin hopping on the learned potentials PET-MAD-XS and PET-MAD-S (1.6), 2 runs (110 atoms): 1,087 to 1,635 s each on 16 vCPUs (AMD EPYC, Intel Xeon).", "r²SCAN+rVV10 relaxations of a coverage's candidates in our DFT code, with other functionals' single points (110 atoms): 1,663 s on 16 vCPUs (Intel Xeon 6975P-C).", "relaxations with a learned potential, and not DFT, 3 runs (110 atoms): 1 s each on one shared H100.", "a look for atoms to remove, on the learned potential PET-MAD-S (1.6): 1 s on 16 vCPUs (Intel Xeon Platinum 8488C)."]}